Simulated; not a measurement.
{"formula": "BeI2", "space_group": "Ibam", "property": "Bader charges", "method": {"name": "r²SCAN+rVV10, with Bader's analysis of the density", "program": "our DFT code", "known_error": "In our tests on over 100 crystals, our DFT code's and VASP's mean charges of an element differed by 0.01 e in the median, and by about 0.3 e at most, in perchlorates, where our DFT code's match a calculation with all the electrons."}, "notes": ["A Bader charge is not an oxidation state: in a salt it's usually smaller, and in an alloy it also counts how the atoms share the space.", "Our own script averages the atoms' charges, and gives any maximum of the density on a bond between two like atoms of a non-metal or metalloid to those atoms.", "The values leave out spin–orbit coupling.", "The remaining notes are on the crystal's structure and ground state.", "A real form can lie above another if it is made at high pressure or temperature. DFT can also misrank two forms, as r²SCAN puts rutile above anatase, and hcp Co above bcc.", "The gap of a halide in r²SCAN+rVV10 is typically 25 to 35% too narrow, by our tests.", "With spin–orbit coupling a gap in r²SCAN+rVV10 is usually too narrow, so it needn't be nearer the real one than the gap without."], "caution": "The crystal's structure or ground state is in some doubt; see the notes after the results.", "structure": {"cell": {"a": 5.985, "b": 11.329, "c": 6.01}, "sites": [["Be", "4a", 0, 0, 0.25], ["I", "8j", 0.224, 0.1186, 0]], "relaxed_in": "r²SCAN+rVV10", "starting_structure": "a measured one from the Crystallography Open Database"}, "values": {"mean_charges_e": {"Be": 1.62, "I": -0.81}, "mean_basin_volumes_Å3": {"Be": 2.6, "I": 49.6}}, "ground_state": {"method": "r²SCAN+rVV10", "program": "our DFT code", "energy_above_hull_meV_per_atom": 13, "magnetic_order": "none"}, "notes_on_the_results": {"notes": ["The remaining notes are on the crystal's structure and ground state.", "The crystal lies 13 meV per atom above another structure of this formula, a measured one (COD 1526855) in space group I4_1/acd."]}, "run_times": {"this_property": ["Our DFT code, r²SCAN+rVV10 single point with Bader charges (6 atoms, 200 k-points): 15 s on 4 vCPUs (AMD EPYC)."]}}